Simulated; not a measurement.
{"formula": "Zr3O3N2", "space_group": "Cmcm", "property": "point defect", "of": {"defect": "interstitial Zr"}, "method": {"name": "r²SCAN supercell at one k-point, searched from several starting structures in PBEsol, relaxed in VASP, given its energies by single points in our DFT code, corrected for its size, and set against HSE06's band edges", "program": "VASP 6.6.1 for the supercells' structures, with our DFT code for their energies, our DFT code for the band edges and the permittivity, our DFT code for the search for higher spins, and pydefect 0.10.1 for the correction", "known_error": "This sort of defect wasn't checked systematically, but donors' levels deeper than 0.1 eV were 0.4 eV from measured ones on average, and anion vacancies' 0.6 eV; formation energies were 0.5 eV off for Schottky and Frenkel pairs, nearly all in halides, and a like calculation of neutral oxygen vacancies was 0.8 eV off. All those tests but the oxygen vacancies' had VASP's energies for the supercells, and not our DFT code's. For those energies the cells weren't relaxed again in our DFT code, which would usually change the energies only slightly. A capture's relaxation and emission peak are more sensitive to that."}, "notes": ["Charges from +4 to 0 were calculated, in a supercell of 80 atoms whose images lie 10.6 Å apart. There, at one mean-value k-point, away from Γ, VASP relaxed twelve defect structures with PBEsol, and then, with r²SCAN, the best at each charge that the defect held. A relaxation stops, often at its first step in the second functional, once it is predicted to gain under 4 meV more in the first or 8 meV in the second, and that gain is counted. One that runs out of steps may have up to 50 meV left. The size correction (after Kumagai and Oba) uses a static permittivity of 13 to 25 by axis.", "The remaining notes are on the crystal's structure and ground state.", "The gap in r²SCAN is typically 20 to 30% too narrow, by our tests."], "caution": "Some of these results are doubtful; see the notes after them.", "structure": {"cell": {"a": 4.048, "b": 10.643, "c": 10.646}, "sites": [["Zr", "4c", 0, 0.1909, 0.25], ["Zr", "8f", 0, 0.1434, 0.5577], ["O", "4c", 0, 0.753, 0.25], ["O", "8f", 0, 0.0436, 0.1156], ["N", "8f", 0, 0.2987, 0.0789]], "relaxed_in": "r²SCAN", "starting_structure": "a calculated one from the Materials Project"}, "values": {"host_band_gap_eV": 4.08, "stable_charges": [4, 3, 2, 1, 0], "further_charges_may_be_stable": true, "transition_levels": [{"charges": "+4/+3", "above_valence_band_eV": 2.56, "below_conduction_band_eV": 1.52}, {"charges": "+3/+2", "above_valence_band_eV": 2.88, "below_conduction_band_eV": 1.2}, {"charges": "+2/+1", "above_valence_band_eV": 2.94, "below_conduction_band_eV": 1.14}, {"charges": "+1/0", "above_valence_band_eV": 3.19, "below_conduction_band_eV": 0.89}], "formation_energy_with_fermi_level_at_valence_band_top_eV": {"+4": -7.31, "+3": -4.75, "+2": -1.87, "+1": 1.07, "0": 4.25}, "formation_energy_with_fermi_level_in_mid_gap_eV": 0.85, "growth_for_these_energies": {"favours_the_defect": "most", "chemical_potentials_from_elements_at_0_K_eV": {"Zr": -2.8}, "in_equilibrium_with": ["the phases into which the crystal would decompose, in its place", "solid ZrO₂ from the Materials Project", "solid Zr₂ON₂ from the Materials Project", "solid ZrN from our own calculations"]}, "opposite_growth": {"chemical_potentials_from_elements_at_0_K_eV": {"Zr": -2.9}, "in_equilibrium_with": ["the phases into which the crystal would decompose, in its place", "N₂ gas at 1000 K and 1 bar", "solid ZrO₂ from the Materials Project", "solid Zr₂ON₂ from the Materials Project"], "adds_to_formation_energy_eV": 0.1}, "unpaired_electrons": {"+4": 0, "+3": 1, "+2": null, "+1": 1, "0": 0}, "capture_of_a_carrier": {"charge_before": 3, "captures": "hole", "zero_phonon_line_eV": 2.56, "relaxation_energy_eV": 0.71, "mean_phonon_energy_meV": 62, "huang_rhys_factor": null, "classical_barrier_to_nonradiative_capture_eV": null, "emission_peak_if_radiative_eV": 1.85, "emission_width_at_300_K_eV": 0.54}}, "ground_state": {"method": "r²SCAN", "program": "our DFT code", "energy_above_hull_meV_per_atom": 7, "magnetic_order": "none"}, "notes_on_the_results": {"notes": ["Aligned by the mean electrostatic potential, HSE06's valence-band top lies 0.53 eV below r²SCAN's, and its conduction-band bottom 0.30 eV above r²SCAN's, whose gap is 3.25 eV with the supercell's settings. Unless it is said below, a deep level stays put while those edges move, so its depth changes by that edge's shift.", "The formation energies and levels are from single points in our DFT code with r²SCAN, at the same k-point, on the structures that VASP relaxed: the perfect cell's and the defect's at charges of +4, +3, +2, +1 and 0. The elements' energies are our DFT code's too, as the chemical potentials are. The structures, the spins, the orbitals that decide which states count and the relaxation that follows a capture are VASP's. So are r²SCAN's own gap and band edges above.", "At a charge of +4, it has 2 N at 2.20 Å and 4 O at 2.21 Å. At a charge of +3, with one unpaired electron and 55% of the atoms' spin on one Zr, it has 5 O at 2.24 to 2.69 Å and 2 N at 2.36 Å. At a charge of +2, with two unpaired electrons and 57% of the atoms' spin on one Zr, it has 4 O at 2.27 Å and 2 N at 2.47 Å. At a charge of +1, with one unpaired electron and 50% of the atoms' spin on one Zr, it has 4 O at 2.29 Å and 2 N at 2.49 Å. At a charge of 0, it has 4 O at 2.31 Å and 2 N at 2.51 Å.", "These energies put the crystal 7 meV per atom above its competing phases of other formulas, which is within the functional's error, so it is taken as level with them, which narrows the chemical potentials' range or fixes them. From its element at 0 K, whatever else that would form, it costs 2.80 eV less.", "Where a closed shell's last filled and first empty orbitals lay close in energy and were at least partly localised, our DFT code relaxed it in r²SCAN both without spin and as a triplet. For the charge of +2, where they lay 0.89 eV apart, the triplet was then relaxed in VASP too, and there it lies 0.02 eV lower than the closed shell, and so takes its place. So the spin at +2 is unsure in r²SCAN. No state with opposed spins and no net moment was sought.", "At a charge of +3 the defect can capture a hole from the valence-band top, which frees 2.56 eV. The atoms then move, by 1.6 amu^½ Å in mass-weighted distance, and give 0.71 eV to phonons, so the emission peaks at 1.85 eV. Of that relaxation, 0.31 eV is the correction for the cell's size, mostly for the ions' polarisation beyond it. The motion and its forces are only those within the cell. By the forces that set off that motion, the phonons' mean energy is 62 meV. That makes the band 0.49 eV wide at half its height in the cold, and 0.54 eV at 300 K. The classical barrier to capture and the Huang–Rhys factor are too sensitive to the small forces that were left on the initial structure to be given. Any error in HSE06's gap passes into these energies. Stiff modes rule the phonons' mean energy, so a Huang–Rhys factor made from it would be a lower bound. This isn't the light of a transition within Zr's own d or f shells, which wasn't calculated. In our tests in GaN, this method's emission peaks were 0.15 to 0.9 eV too low.", "Where Zr has a partly filled d or f shell, its levels are less sure, since r²SCAN misplaces such a shell. No run was made at a negative charge, since the search stops where PBEsol shows no level of the defect's own for more electrons, so such a state isn't ruled out.", "N₂ and O₂ are taken as no richer than at 1000 K and 1 bar, and all else is at 0 K. With the Fermi level less than 1.83 eV above the valence-band top its energy is below zero, so it would form until it had pushed the Fermi level back.", "The size correction reaches 2.3 eV, so the energy at a charge of +4 is less sure. The charge +2 is stable by only 0.03 eV, which is within this method's error, so it may not be stable at all. Each charge's spin was chosen at a k-point that splits degenerate levels, and in PBEsol unless another came close there or a triplet was run as above, so a higher one may be the true one. Only its likeliest places were calculated, so a lower one may have been missed. Only the nearest neighbours are listed, so longer bonds may be left out. HSE06 often makes so wide a gap too narrow, by a few tenths of an eV or, in the widest, by over 2 eV, so levels may lie further from one edge or both than is given, and one just inside the true gap may be missed. The edges' error also passes into the formation energies of charged states, and of those with a shallow or localised carrier.", "Another form of this crystal is 4 meV per atom lower, so this one may be unstable to a distortion that this supercell can't hold."]}, "run_times": {"this_property": ["Our DFT code, r²SCAN single point, 7 runs: from 5 s (16 atoms, 48 k-points) to 2.0 min (81 atoms, 1 k-point, spin-polarised, charged cell) on 4 vCPUs, summing to 6.7 min.", "Our DFT code, HSE06 single point with band energies (16 atoms, 24 k-points, bands at 2 k-points): 43 s on 16 vCPUs (Intel Xeon).", "Our DFT code, r²SCAN single point with band energies (16 atoms, 96 k-points, bands at 4 k-points): 10 s on 4 vCPUs (AMD EPYC 9R45).", "Our DFT code, r²SCAN DFPT Γ-point phonons, permittivity and Born charges with their ground state (16 atoms, 48 k-points, further k-points of its own for the field's response): 45 s on 16 vCPUs (AMD EPYC).", "pydefect, finite-size charge corrections, 18 runs: 2 to 4 s each on 4 vCPUs, summing to 42 s.", "Our DFT code, r²SCAN relaxation of a supercell's atoms, to compare its spins, 2 runs (81 atoms, 1 k-point): 2.9 min (2 steps) and 8.4 min (spin-polarised, 4 steps) on 4 vCPUs (Intel Xeon).", "Its runs, timed or not, include those on the perfect crystal, and any on an element, but not those behind its hull of competing phases."]}}